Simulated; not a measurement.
{"formula": "Ag(BF4)3", "space_group": "R3c", "property": "magnetic ground state among collinear orders", "method": {"name": "r²SCAN", "program": "dft", "known_error": "On insulators without a U in our tests, it told rightly whether a magnet has a net moment or is an antiferromagnet in 124 of 135, missed measured ordered moments by 0.4 μB on average, and gave an order to 9 of 22 that really have none. Its competing phases and elements may have used any of our builds. Put on one zero, their energies agreed within 0.13 meV per atom in nine of ten, but about one magnetic run in fifty ended in another state."}, "notes": ["The moments are spins alone, and a site's is that within a sphere whose radius is about 0.4 of its atom's shortest bond.", "A label such as F1 counts that element's sites, in the structure's order."], "caution": "Some of these results are doubtful; see the notes after them.", "values": {"magnetic_order": "ferromagnetic", "kind_of_order_is_decided_in_this_method": true, "net_moment_μB_per_formula_unit": 2.0, "magnetisation_T": 0.11, "site_moments_μB": {"Ag": 0.9, "F1": 0.18, "F2": 0.03, "F3": 0.09}, "list_of_orders": [{"order": "parallel spins", "energy_meV_per_magnetic_atom": 0}, {"order": "spins opposed in 1/3 of the Ag–Ag pairs at 6.00 Å", "energy_meV_per_magnetic_atom": 1.5}, {"order": "spins opposed in half of the Ag–Ag pairs at 6.00 Å", "energy_meV_per_magnetic_atom": 2.2}, {"order": "spins opposed in 2/3 of the Ag–Ag pairs at 6.00 Å", "energy_meV_per_magnetic_atom": 3.0}, {"order": "spins opposed in all of the Ag–Ag pairs at 6.00 Å", "energy_meV_per_magnetic_atom": 4.3}]}, "structure": {"cell": {"a": 7.968, "c": 23.137}, "sites": [["Ag", "6a", 0, 0, 0], ["B", "18b", 0.006, 0.2843, 0.1119], ["F", "18b", 0.0612, 0.2268, 0.4415], ["F", "18b", 0.0677, 0.5181, 0.4451], ["F", "18b", 0.0707, 0.2364, 0.0586], ["F", "18b", 0.0846, 0.2443, 0.1577]], "relaxed_in": "r²SCAN", "starting_structure": "a calculated one from the Alexandria database"}, "ground_state": {"method": "r²SCAN", "program": "dft", "energy_above_hull_meV_per_atom": 55}, "notes_on_the_results": {"notes": ["By their coarse meshes of k-points, the list's energies can be several meV off.", "This is the lowest state found from six collinear starts. The list's distances and energies, per Ag, are from rougher runs with fewer k-points, on the structure relaxed from parallel spins. With the full k-points, and relaxed only where that promised a gain, the best other state lies 1.6 meV per Ag higher. The list leaves out the state without moments, which lies at +550.", "Without a U, the gap in r²SCAN of a compound with moments on an open d shell can be several times too narrow."]}}